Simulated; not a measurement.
{"formula": "Nb3WMo", "space_group": "C2/m", "property": "relaxed structure and formation energy", "method": {"name": "r²SCAN", "program": "dft", "known_error": "On alloys and other crystals with few anions or none in our tests, it missed measured formation enthalpies by 0.05 eV per atom and volumes by 1.5% on average. Its competing phases and elements may have used one too. Put on one zero, their energies agreed within 0.13 meV per atom in nine of ten, but about one magnetic run in fifty ended in another state."}, "notes": ["A learned potential took the relaxation's first steps, and DFT finished it. No distortion of lower symmetry was looked for, except any that an order of spins or orbitals brings, so the crystal may be unstable against one.", "The values with spin–orbit coupling rest on a further run, with no atom moved. All the others leave it out.", "The hull is built from a list of measured and predicted phases of these elements, in the same method. Most of those were relaxed by a learned potential and then loosely by DFT, which in a few left the potential's cell as it was.", "In our tests the cohesive energies of 22 transition metals missed by 0.4 eV per atom on average, and a compound carries its elements' errors in proportion.", "The states at the Fermi level are averaged over about 0.1 eV.", "A label such as Nb1 counts that element's sites, in the structure's order.", "The formation energy is relative to bcc Nb, bcc W and bcc Mo.", "Our list of phases has no other structure of this formula, so none was compared."], "values": {"formation_energy_eV_per_atom": -0.08, "energy_above_hull_meV_per_atom": 3, "cohesive_energy_eV_per_atom": 6.66, "band_gap_eV": 0.0, "states_at_fermi_level_per_eV_per_atom": 0.7, "unenhanced_sommerfeld_coefficient_mJ_per_K2_per_mol_of_atoms": 1.66, "density_g_per_cm3": 10.92, "volume_Å3_per_atom": 16.99, "magnetic_order": "none", "formation_energy_with_spin_orbit_eV_per_atom": -0.074, "band_gap_with_spin_orbit_eV": 0.0, "states_at_fermi_level_with_spin_orbit_per_eV_per_atom": 0.7, "dimensions_of_bonding": 3, "is_polar": false, "nearest_neighbours_Å": {"W–W": 2.73, "Nb–Mo": 2.75}, "neighbours": {"Nb1": "2 Mo at 2.75 and 3.30 Å, 4 W (2 at 2.75 and 2 at 3.23 Å) and 8 Nb at 2.81 to 3.24 Å", "Nb2": "4 Mo (2 at 2.79, 1 at 2.80 and 1 at 2.83 Å), 3 W (2 at 2.82 and 1 at 2.83 Å) and 7 Nb at 2.89 to 3.22 Å", "Nb3": "3 Mo at 2.77 Å, 3 W (1 at 2.80, 1 at 2.83 and 1 at 3.28 Å) and 8 Nb at 2.86 to 3.24 Å", "W": "1 W at 2.73 Å, 10 Nb (7 at 2.75 to 2.83 and 3 at 3.23 to 3.28 Å) and 3 Mo (2 at 3.25 and 1 at 3.27 Å)", "Mo": "9 Nb (8 at 2.75 to 2.83 and 1 at 3.30 Å), 3 W (2 at 3.25 and 1 at 3.27 Å) and 2 Mo at 3.25 Å"}, "lowest_mixture_of_other_formulas": [{"formula": "Nb2Mo", "space_group": "I4/mmm", "share_of_atoms": 0.6, "formation_energy_eV_per_atom": -0.1, "structure_is_from": "Alexandria"}, {"formula": "NbW", "space_group": "Fd-3m", "share_of_atoms": 0.4, "formation_energy_eV_per_atom": -0.058, "structure_is_from": "OQMD"}], "energy_above_that_mixture_meV_per_atom": 3}, "structure": {"cell": {"a": 13.386, "b": 4.554, "c": 5.629, "beta": 98.05}, "sites": [["Nb", "4i", 0.0045, 0, 0.2523], ["Nb", "4i", 0.2019, 0, 0.6501], ["Nb", "4i", 0.3954, 0, 0.048], ["W", "4i", 0.4029, 0, 0.5484], ["Mo", "4i", 0.1994, 0, 0.152]], "relaxed_in": "r²SCAN", "before_relaxation": {"source": "a calculated one from the Open Quantum Materials Database", "space_group": "C2/m", "cell": {"a": 13.435, "b": 4.583, "c": 5.642, "beta": 97.99}, "sites": [["Nb", "4i", 0.0039, 0, 0.2521], ["Nb", "4i", 0.2017, 0, 0.6501], ["Nb", "4i", 0.3957, 0, 0.0483], ["W", "4i", 0.4026, 0, 0.5486], ["Mo", "4i", 0.1996, 0, 0.1518]]}}, "notes_on_the_results": {"notes": ["The relaxed crystal is itself among the listed phases, one from OQMD.", "No lower state came from starting with parallel or opposed spins."]}, "run_times": {"relaxation_and_ground_state": ["The learned potential PET-MAD, first guess at the structure, which DFT may not use (10 atoms): 12 s on 4 vCPUs (AMD EPYC).", "r²SCAN single point, 4 runs (10 atoms): from 14 s (192 k-points, light settings) to 18 s (240 k-points, light settings) on 4 vCPUs (AMD EPYC), summing to 62 s.", "r²SCAN single point, 9 runs: from 8 s (10 atoms, 192 k-points, spin-polarised, light settings) to 19 s (20 atoms, 120 k-points, spin-polarised, light settings) on 16 vCPUs (AMD EPYC), summing to 1.9 min.", "r²SCAN relaxation, 2 runs (10 atoms): 18 s (240 k-points, 7 steps) and 31 s (576 k-points, 5 steps) on 16 vCPUs (AMD EPYC).", "r²SCAN single point with band energies (10 atoms, 270 k-points, bands at 341 k-points): 18 s on 16 vCPUs (AMD EPYC).", "r²SCAN single point with density of states (10 atoms, 135 k-points, 1,080-point k-mesh for the density of states): 10 s on 16 vCPUs (AMD EPYC).", "r²SCAN+SOC single point with density of states (10 atoms, 135 k-points, 1,080-point k-mesh for the density of states): 39 s on 16 vCPUs (AMD EPYC).", "Together these used 67 vCPU-minutes."]}}